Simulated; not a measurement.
{"formula": "CaMgZn2H8", "space_group": "P-3", "property": "spin–orbit splittings at the band edges", "method": {"name": "r²SCAN with spin–orbit coupling", "program": "dft", "known_error": "In our tests on 11 semiconductors with no atom heavier than tellurium, r²SCAN's split-off energies were typically 5% under the measured ones (in Carrier and Wei, arXiv:cond-mat/0403409), while its gaps are usually too narrow, and its spin splittings have had only one test against measurement (Sakano et al., arXiv:1205.3005)."}, "notes": ["The bands, and so the gap, were made self-consistent with spin–orbit coupling, with no atom moved.", "The crystal has an inversion, which with time reversal keeps every level twofold, so no band's spins are split.", "Coordinates of k are in the reciprocal axes of the conventional cell.", "The remaining notes are on the crystal's structure and ground state.", "The gap in r²SCAN is typically 20 to 30% too narrow, by our tests."], "values": {"r²SCAN_gap_without_the_coupling_eV": 3.87, "r²SCAN_gap_with_the_coupling_eV": 3.87, "valence_top_at": "near k = (0.03, 0.14, 0.11)", "conduction_bottom_at": "near k = (0.11, 0.02, 0.45)", "valence_spin_splitting_meV": 0, "valence_spin_splitting_coefficient_α_eV_Å": 0, "conduction_spin_splitting_meV": 0, "conduction_spin_splitting_coefficient_α_eV_Å": 0}, "structure": {"cell": {"a": 4.778, "c": 6.742}, "sites": [["Ca", "1a", 0, 0, 0], ["Mg", "1b", 0, 0, 0.5], ["Zn", "2d", "1/3", "2/3", 0.2401], ["H", "2d", "1/3", "2/3", -0.0001], ["H", "6g", 0.0464, 0.3131, 0.3055]], "relaxed_in": "r²SCAN", "starting_structure": "a calculated one from the Alexandria database"}, "ground_state": {"method": "r²SCAN", "program": "dft", "energy_above_hull_meV_per_atom": 53, "magnetic_order": "none"}, "notes_on_the_results": {"notes": ["Without the coupling, neither edge is a threefold level that lies clear of the other bands, so no split-off energy is given."]}, "run_times": {"this_property": ["r²SCAN+SOC single point with band energies (12 atoms, 81 k-points, with a search for the band edges over many further k-points): 5 s on 16 vCPUs (Intel Xeon)."]}}